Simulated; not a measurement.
{"formula": "Y2Al3", "space_group": "Immm", "property": "plasma frequency and Fermi velocity", "method": {"name": "r²SCAN", "program": "The DFT code and BoltzTraP2 26.3.1", "known_error": "In our tests on 28 metals, its plasma frequencies missed the measured ones by 13% in the median and were mostly too high, most of all in the magnets Fe and FeSn, at 1.7 and 2.6 times the measured."}, "notes": ["BoltzTraP2 interpolated the bands from 903 irreducible k-points. The sums over the Fermi surface are at 300 K, without spin–orbit coupling. The plasma frequency is Drude's, unscreened. All electrons are taken to have one mean free path λ, which isn't calculated. Correlations that make electrons heavier are left out.", "These are the figures of the magnetic order that is given, and can change much with that order."], "caution": "The crystal's structure or ground state is in some doubt; see the notes after the results.", "values": {"plasma_frequency_eV": 4.11, "rms_fermi_velocity_1e5_m_per_s": 5.02, "resistivity_times_mean_free_path_1e-16_ohm_m2": 15.9, "lowest_plasma_frequency_eV": 2.57, "highest_plasma_frequency_eV": 4.94, "resistivity_times_mean_free_path_along_best_axis_1e-16_ohm_m2": 11.0, "resistivity_times_mean_free_path_along_worst_axis_1e-16_ohm_m2": 33.7, "spin_polarisation_of_current_percent": -7}, "structure": {"cell": {"a": 4.198, "b": 5.847, "c": 9.282}, "sites": [["Y", "4i", 0, 0, 0.2915], ["Al", "2b", 0, 0.5, 0.5], ["Al", "4g", 0, 0.2721, 0]], "relaxed_in": "r²SCAN", "starting_structure": "a calculated one from the Alexandria database"}, "ground_state": {"method": "r²SCAN", "program": "dft", "energy_above_hull_meV_per_atom": 71, "magnetic_order": "ferromagnetic"}, "notes_on_the_results": {"notes": ["The plasma frequency is 4.94 eV along a, 4.43 along b and 2.57 along c, with a root mean square of 4.11.", "The resistivity times λ is 11.0 × 10⁻¹⁶ Ω m² along a, 14.8 along b and 33.7 along c, with a harmonic mean of 15.9.", "The mean plasma frequency is 2.81 eV for the majority spin and 3.00 eV for the minority spin, which add in squares. In these sums the two spins have 0.29 and 0.29 states per eV and atom, with root-mean-square velocities of 4.85 and 5.18 × 10⁵ m/s. With one relaxation time, the current's spin polarisation is 7%, in favour of the minority spin.", "The remaining notes are on the crystal's structure and ground state.", "Another structure of this formula, one from Alexandria in space group Fdd2, lies 26 meV per atom below the crystal.", "DFT often gives a metal weak moments that the real one lacks, so this one's may not be real."]}, "run_times": {"this_property": ["r²SCAN single point with band energies, 5 runs (5 atoms, 864 k-points, spin-polarised): from 7 s (bands at 298 k-points) to 22 s (bands at 320 k-points) on 16 vCPUs, summing to 85 s.", "BoltzTraP2, band interpolation and Boltzmann transport, 3 runs (5 atoms, 8 bands): from 9 s (298 irreducible k-points) to 11 s (903 irreducible k-points) on 4 vCPUs (AMD EPYC), summing to 31 s.", "Together these used 25 vCPU-minutes."]}}